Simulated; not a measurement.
{"formula": "Ca5Ag3", "space_group": "P6_3/mcm", "property": "relaxed structure and formation energy", "method": {"name": "r²SCAN", "program": "dft", "known_error": "On alloys and other crystals with few anions or none in our tests, it missed measured formation enthalpies by 0.05 eV per atom and volumes by 1.5% on average. Its competing phases and elements may have used any of our builds. Put on one zero, their energies agreed within 0.13 meV per atom in nine of ten, but about one magnetic run in fifty ended in another state."}, "notes": ["A learned potential took the relaxation's first steps, and DFT finished it. No distortion of lower symmetry was looked for, except any that an order of spins or orbitals brings, so the crystal may be unstable against one.", "The hull is built from a list of measured and predicted phases of these elements, in the same method. Most of those were relaxed by a learned potential and then loosely by DFT, which in a few left the potential's cell as it was.", "In our tests the cohesive energies of 22 transition metals missed by 0.4 eV per atom on average, and a compound carries its elements' errors in proportion.", "The states at the Fermi level are averaged over about 0.1 eV.", "A label such as Ca1 counts that element's sites, in the structure's order.", "The formation energy is relative to fcc Ca and fcc Ag."], "values": {"formation_energy_eV_per_atom": -0.223, "energy_above_hull_meV_per_atom": 34, "cohesive_energy_eV_per_atom": 2.6, "band_gap_eV": 0.0, "states_at_fermi_level_per_eV_per_atom": 0.61, "unenhanced_sommerfeld_coefficient_mJ_per_K2_per_mol_of_atoms": 1.44, "density_g_per_cm3": 3.66, "volume_Å3_per_atom": 29.68, "magnetic_order": "none", "dimensions_of_bonding": 3, "is_polar": false, "nearest_neighbours_Å": {"Ca–Ag": 3.13}, "neighbours": {"Ca1": "6 Ag at 3.25 Å and 8 Ca (2 at 3.35 and 6 at 3.81 Å)", "Ca2": "5 Ag (2 at 3.13, 1 at 3.18 and 2 at 3.58 Å) and 10 Ca (4 at 3.81, 2 at 3.99 and 4 at 4.07 Å)", "Ag": "9 Ca at 3.13 to 3.58 Å"}, "shortest_distances_of_other_pairs_Å": {"Ag–Ag": 3.86}, "lowest_mixture_of_other_formulas": [{"formula": "Ca3Ag2", "space_group": "R-3", "share_of_atoms": 0.833, "formation_energy_eV_per_atom": -0.267, "structure_is_by_analogy": true}, {"formula": "Ca3Ag", "space_group": "Pnma", "share_of_atoms": 0.167, "formation_energy_eV_per_atom": -0.178, "structure_is_by_analogy": true}], "energy_above_that_mixture_meV_per_atom": 29}, "measured": ["Measured on Ca5Ag3 (I4/mcm): volume 30.32 Å³/atom (diffraction)."], "structure": {"cell": {"a": 9.045, "c": 6.703}, "sites": [["Ca", "4d", "1/3", "2/3", 0], ["Ca", "6g", 0.255, 0, 0.25], ["Ag", "6g", 0.606, 0, 0.25]], "relaxed_in": "r²SCAN", "before_relaxation": {"source": "a calculated one from the Alexandria database", "space_group": "P6_3/mcm", "cell": {"a": 9.068, "c": 6.719}, "sites": [["Ca", "4d", "1/3", "2/3", 0], ["Ca", "6g", 0.2538, 0, 0.25], ["Ag", "6g", 0.6058, 0, 0.25]]}}, "notes_on_the_results": {"notes": ["The crystal lies 34 meV per atom above another structure of this formula, a measured one (COD 1509954) in space group I4/mcm. That structure has a formation energy of −0.257 eV per atom and 29.6 Å³ per atom, and is listed with 16 atoms in its primitive cell. On its own mesh of k-points, that structure's gap is zero in r²SCAN.", "No lower state came from starting with parallel or opposed spins. The first, coarse run had moments, which died in the relaxation."]}, "run_times": {"relaxation_and_ground_state": ["The learned potential PET-MAD, first guess at the structure, which DFT may not use (16 atoms): 11 s on 4 vCPUs (Intel Xeon).", "r²SCAN single point, 7 runs (16 atoms): from 18 s (96 k-points, light settings) to 84 s (36 k-points, spin-polarised) on 4 vCPUs (Intel Xeon), summing to 6.7 min.", "r²SCAN single point, 4 runs: from 16 s (16 atoms, 288 k-points) to 47 s (32 atoms, 48 k-points, spin-polarised, light settings) on 16 vCPUs (Intel Xeon), summing to 1.8 min.", "r²SCAN relaxation, 2 runs (16 atoms, 96 k-points, spin-polarised, 4 steps): 23 to 34 s each on 16 vCPUs (Intel Xeon).", "r²SCAN single point with band energies (16 atoms, 150 k-points, bands at 68 k-points): 22 s on 16 vCPUs (Intel Xeon).", "Together these used 77 vCPU-minutes."]}}